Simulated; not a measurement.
{"formula": "SrIn2Sn2", "space_group": "I4/mmm", "property": "plasma frequency and Fermi velocity", "method": {"name": "r²SCAN", "program": "The DFT code and BoltzTraP2 26.3.1", "known_error": "In our tests on 28 metals, its plasma frequencies missed the measured ones by 13% in the median and were mostly too high, most of all in the magnets Fe and FeSn, at 1.7 and 2.6 times the measured."}, "notes": ["BoltzTraP2 interpolated the bands from 330 irreducible k-points. The sums over the Fermi surface are at 300 K, without spin–orbit coupling. The plasma frequency is Drude's, unscreened. All electrons are taken to have one mean free path λ, which isn't calculated. Correlations that make electrons heavier are left out.", "The remaining notes are on the crystal's structure and ground state.", "r²SCAN puts grey tin, the reference for Sn, about 0.1 eV per atom too far below white tin, the metal (against the real difference in Mehl et al., arXiv:2010.07168). So a metal's formation energy can be about 0.1 eV too high for each Sn atom, as our fit to measured intermetallics also finds, with a wide scatter. That changes its energy above the hull only where elemental Sn is a competing phase."], "caution": "The crystal's structure or ground state is in some doubt; see the notes after the results.", "values": {"plasma_frequency_eV": 6.05, "rms_fermi_velocity_1e5_m_per_s": 11.3, "resistivity_times_mean_free_path_1e-16_ohm_m2": 16.5, "lowest_plasma_frequency_eV": 2.4, "highest_plasma_frequency_eV": 7.22, "resistivity_times_mean_free_path_along_best_axis_1e-16_ohm_m2": 11.9, "resistivity_times_mean_free_path_along_worst_axis_1e-16_ohm_m2": 69.0}, "structure": {"cell": {"a": 5.3, "c": 10.894}, "sites": [["Sr", "2a", 0, 0, 0], ["In", "4e", 0, 0, 0.3724], ["Sn", "4d", 0, 0.5, 0.25]], "relaxed_in": "r²SCAN", "starting_structure": "a calculated one from the Alexandria database"}, "ground_state": {"method": "r²SCAN", "program": "dft", "energy_above_hull_meV_per_atom": 72, "magnetic_order": "none"}, "notes_on_the_results": {"notes": ["The plasma frequency is 7.22 eV in the ab plane and 2.40 along c, with a root mean square of 6.05. On their own k-mesh, these sums have 0.34 states per eV and atom at the Fermi level.", "The resistivity times λ is 11.9 × 10⁻¹⁶ Ω m² in the ab plane and 69.0 along c, with a harmonic mean of 16.5.", "The remaining notes are on the crystal's structure and ground state.", "Another structure of this formula, one from Alexandria in space group P-3m1, lies 64 meV per atom below the crystal."]}, "run_times": {"this_property": ["r²SCAN single point with band energies, 2 runs (5 atoms, 288 k-points): 16 s (bands at 66 k-points) and 24 s (bands at 153 k-points) on 4 vCPUs (Intel Xeon).", "r²SCAN single point with band energies, 3 runs (5 atoms, 288 k-points): from 7 s (bands at 320 k-points) to 9 s (bands at 330 k-points) on 16 vCPUs (Intel Xeon), summing to 25 s.", "BoltzTraP2, band interpolation and Boltzmann transport, 3 runs (5 atoms, 4 bands): from 8 s (66 irreducible k-points) to 9 s (153 irreducible k-points) on 4 vCPUs (AMD EPYC), summing to 25 s.", "Together these used 11 vCPU-minutes."]}}